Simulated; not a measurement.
{"formula": "Ca2LaInO", "space_group": "P4/mmm", "property": "electric field gradients and quadrupole couplings", "method": {"name": "r²SCAN", "program": "dft", "known_error": "In our tests on 74 crystals, 83 quadrupole couplings of various elements lay typically 10% from the measured ones, and within 25% four times in five, though small ones can be far off."}, "notes": ["The gradients are for atoms at rest. Vzz is the tensor's principal value of largest size. A coupling is the size of eQVzz/h, for the isotope's tabulated quadrupole moment Q (Stone, IAEA, INDC(NDS)-0833, 2021).", "Spin–orbit coupling is left out, which can move the gradients at and beside In. In our tests it moved some heavy elements' by next to nothing, and Bi's in Bi₂Se₃ by over half."], "caution": "Some of these results are doubtful; see the notes after them.", "structure": {"cell": {"a": 4.887, "c": 5.078}, "sites": [["Ca", "2e", 0, 0.5, 0.5], ["La", "1a", 0, 0, 0], ["In", "1c", 0.5, 0.5, 0], ["O", "1b", 0, 0, 0.5]], "relaxed_in": "r²SCAN", "starting_structure": "a calculated one from the Alexandria database"}, "values": {"sites": {"Ca": {"Vzz_1e21_V_per_m2": -1.87, "asymmetry": 0.56, "isotope": "43Ca", "quadrupole_coupling_size_MHz": 1.84, "highest_NQR_line_MHz": 0.382}, "La": {"Vzz_1e21_V_per_m2": -4.07, "asymmetry": 0.0, "isotope": "139La", "quadrupole_coupling_size_MHz": 20.3, "highest_NQR_line_MHz": 4.35}, "In": {"Vzz_1e21_V_per_m2": 2.94, "asymmetry": 0.0, "Vzz_axis": "along c", "isotope": "115In", "quadrupole_coupling_size_MHz": 54.9, "highest_NQR_line_MHz": 9.15}, "O": {"Vzz_1e21_V_per_m2": -1.34, "asymmetry": 0.0, "isotope": "17O", "quadrupole_coupling_size_MHz": 0.831, "highest_NQR_line_MHz": 0.249}}}, "ground_state": {"method": "r²SCAN", "program": "dft", "energy_above_hull_meV_per_atom": 23, "magnetic_order": "none"}, "notes_on_the_results": {"notes": ["By Löwdin's projections, In's p orbital along the axis of Vzz holds 0.99 electrons, and the two across it 0.92 each on average. These counts move charge from anions to cations, so they compare only between sites with like neighbours, and to about 0.03 electron. In our tests an imbalance of under 0.2 electron followed the gradient poorly.", "At Ca, La and O, a coarser mesh of k-points may change the gradient by up to a quarter, or by 0.04 × 10²¹ V/m² where it is small.", "The remaining notes are on the crystal's structure and ground state.", "The ground state's bands, in r²SCAN, touch or overlap only slightly, and that functional can close a real gap."]}, "run_times": {"this_property": ["r²SCAN single point with electric field gradients, 2 runs (5 atoms): 16 s (1,458 k-points) and 27 s (3,168 k-points) on 4 vCPUs (AMD EPYC).", "r²SCAN single point (5 atoms, 686 k-points): 9 s on 4 vCPUs (AMD EPYC).", "Together these used 3.5 vCPU-minutes."]}}